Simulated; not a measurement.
{"formula": "Y2Si2O7", "space_group": "C2/m", "property": "doping limits", "method": {"name": "r²SCAN supercells of the charged native defects, at one k-point, corrected for their size, and set against HSE06's band edges", "program": "VASP 6.6.1, with our DFT code for the band edges and the permittivity, and pydefect 0.10.1 for the correction", "known_error": "Where two crystals' limits differed by 0.75 eV or more, the one with the lower value had reached the higher measured carrier density in 26 of 26 p-type pairs, mostly against three oxides, and 36 of 47 n-type ones, and in wide gaps the limits can be too hopeful by 0.7 eV or more."}, "notes": ["The limits are from vacancies of Y, Si and O; the vacancy of a whole Si₂O₇ ion; interstitial Y, Si and O; the antisites O on Y, O on Si, Y on O, Si on O, Si on Y and Y on Si. Net charges are in brackets, with any spin. With its electrons paired, each is taken at its usual charges, or, if it has none, at growing charges of both signs, up to one that is too great for it, and beyond 4 only as far as its ions' full charges lead. Unpaired electrons are tried where one of those states has a level for them. A listed state needn't be the defect's stable one anywhere in the gap, and at a high charge may include carriers that the host traps beside it. No molecular ion was calculated as an interstitial. The supercell has 66 atoms, and its images lie 9.5 Å apart. There, at one mean-value k-point, away from Γ, VASP relaxed 119 defect structures with PBEsol, and then, with r²SCAN, each defect's best at each charge that it held. A relaxation stops, often at its first step in the second functional, once it is predicted to gain under 4 meV more in the first or 8 meV in the second, and that gain is counted. One that runs out of steps may have up to 50 meV left. The size correction (after Kumagai and Oba) uses a static permittivity of 8.1 to 9.4 by axis.", "A limit is the Fermi level at which the first of these native defects costs nothing, and says nothing of whether a dopant dissolves or is shallow.", "The remaining notes are on the crystal's structure and ground state.", "The gap in r²SCAN is typically 20 to 30% too narrow, by our tests."], "caution": "Some of these results are doubtful; see the notes after them.", "values": {"host_band_gap_eV": 6.59, "p_type_limit_above_valence_band_eV": 1.63, "n_type_limit_below_conduction_band_eV": 0.85, "growth_for_these_limits": "the best for each doping"}, "structure": {"cell": {"a": 6.884, "b": 8.992, "c": 4.732, "beta": 101.8}, "sites": [["Y", "4g", 0, 0.3065, 0], ["Si", "4i", 0.2179, 0, 0.4128], ["O", "2c", 0, 0, 0.5], ["O", "4i", 0.3798, 0, 0.7144], ["O", "8j", 0.2357, 0.1489, 0.2224]], "relaxed_in": "r²SCAN", "starting_structure": "a measured one from the Crystallography Open Database"}, "ground_state": {"method": "r²SCAN", "program": "our DFT code", "energy_above_hull_meV_per_atom": 0, "magnetic_order": "none"}, "notes_on_the_results": {"notes": ["Aligned by the mean electrostatic potential, HSE06's valence-band top lies 0.82 eV below r²SCAN's, and its conduction-band bottom 0.33 eV above r²SCAN's, whose gap is 5.44 eV with the supercell's settings. The chemical potentials are bounded by the crystal's competing phases, calculated in our DFT code with r²SCAN at 0 K, and by O₂ at 1000 K and 1 bar, with free energies from CODATA and the NIST-JANAF tables. Any lower form of its own formula is ignored.", "p-type limit: 1.63 eV, counted from the valence-band top into the gap. With the Fermi level there, the O vacancy (2+) costs nothing. This is in the growth that favours p-type doping most, with chemical potentials, counted from the elements at 0 K, of −8.32 eV for Y, −7.11 eV for Si and −1.10 eV for O, in equilibrium with O₂ gas at 1000 K and 1 bar and solid Y₂SiO₅ from the Materials Project.", "In that growth, with the Fermi level at the valence-band top, the formation energies, in the order in which the donors would pin it, are −3.26 eV for the O vacancy (2+), −2.23 eV for interstitial Y (3+), −3.50 eV for Y on O (5+), −1.39 eV for interstitial Si (4+), −1.75 eV for the Si₂O₇ vacancy (6+), −1.72 eV for Si on O (6+), −0.23 eV for Y on O (4+, spin 1/2), 0.67 eV for Si on O (5+, spin 1/2), 0.95 eV for the Si₂O₇ vacancy (5+, spin 1/2), 1.25 eV for Si on O (4+), 1.51 eV for interstitial Si (3+, spin 1/2), 1.30 eV for interstitial Y (2+, spin 1/2), 2.91 eV for Y on O (3+), 4.25 eV for Si on O (3+, spin 1/2), 1.44 eV for Si on Y (+), 7.40 eV for O on Si (4+), 6.33 eV for O on Si (3+, spin 1/2), 5.76 eV for O on Si (2+), 6.32 eV for Y on O (2+, spin 1/2), 7.49 eV for O on Y (2+, spin 3/2), 8.09 eV for Si on O (2+), 7.21 eV for O on Si (+, spin 1/2), 8.17 eV for O on Y (+, spin 1), 10.82 eV for Y on O (+) and 12.13 eV for Si on O (+, spin 1/2). Where a defect costs more at a greater charge, by these energies it never takes that charge with the Fermi level in the gap. For a lower form of Si on O (6+) there is only a rough estimate from PBEsol, by which it would pin the Fermi level later. Around the O vacancy (2+), its 2 nearest Si (at first 1.64 Å away) move about 0.9 Å outwards.", "n-type limit: 0.85 eV, counted from the conduction-band bottom into the gap. With the Fermi level there, interstitial O (2−) costs nothing. This is in the growth that favours n-type doping most, with chemical potentials, counted from the elements at 0 K, of −2.98 eV for Y, 0.00 eV for Si and −4.66 eV for O, in equilibrium with elemental Si and solid Y₂SiO₅ from the Materials Project.", "In that growth, with the Fermi level at the conduction-band bottom, the formation energies, in the order in which the acceptors would pin it, are −1.69 eV for interstitial O (2−), −1.67 eV for the Y vacancy (3−), −0.11 eV for O on Y (5−), 0.54 eV for the Si vacancy (4−), 1.32 eV for O on Si (6−), 2.00 eV for O on Y (4−, spin 1/2), 1.69 eV for Si on O (3−, spin 1/2), 1.14 eV for Si on O (2−), 3.58 eV for O on Si (5−, spin 1/2), 1.07 eV for Y on Si (−), 4.72 eV for O on Si (4−), 3.63 eV for the Si vacancy (3−, spin 1/2), 2.84 eV for the Y vacancy (2−, spin 1/2), 4.65 eV for O on Y (3−), 7.86 eV for Y on O (4−, spin 1/2), 7.01 eV for Y on O (3−), 7.86 eV for O on Si (3−, spin 1/2), 2.64 eV for Si on O (−, spin 1/2), 2.98 eV for interstitial O (−, spin 1/2), 6.68 eV for Y on O (2−, spin 1/2), 7.97 eV for O on Y (2−, spin 1/2), 10.76 eV for O on Si (2−), 7.23 eV for Y on O (−), 12.95 eV for O on Y (−) and 14.58 eV for O on Si (−, spin 1/2). Where a defect costs more at a greater charge, by these energies it never takes that charge with the Fermi level in the gap. For a lower form of O on Si (6−), a lower form of O on Si (5−, spin 1/2), Si on O (4−) and Si on O (5−) there is only a rough estimate from PBEsol, by which each would pin the Fermi level later. Interstitial O (2−) has 2 Si at 1.78 to 1.81 Å and 1 Y at 2.60 Å, and one O atom has moved 1.1 Å away from it.", "HSE06 often falls short in a gap this wide. DD-RSH-CAM, a hybrid whose exact exchange follows the crystal's screening in r²SCAN, puts the band edges 8.6 eV apart, by our DFT code and without spin–orbit coupling. In oxides that is often 0.5 eV or more too wide. With its edges in place of HSE06's, the same defects would give a p-type limit of 3.10 eV and an n-type limit of 1.42 eV. In our tests on four oxides and nitrides, published n-type limits lay within about 0.2 eV of DD-RSH-CAM's, and three p-type ones between the two hybrids'.", "Interstitial Y (4+) and O on Y (3+) are left out, since each doesn't hold that charge here, and takes electrons from the valence band or from distant atoms. Whether a defect holds a charge was tested only in PBEsol or r²SCAN, so a state that is left out might be held with the Fermi level between r²SCAN's band edge and HSE06's. A hole or an electron in a wide orbital that is made of a band's own states is taken to move with that band's edge from r²SCAN to HSE06. The formation energies above include that change, which is 1.65 eV for O on Si (4+) and 0.82 eV for O on Si (3+, spin 1/2)."]}, "run_times": {"this_property": ["Our DFT code, r²SCAN single point (11 atoms, 75 k-points): 4 s on 4 vCPUs (AMD EPYC).", "Our DFT code, HSE06 single point with band energies (11 atoms, 36 k-points, bands at 2 k-points): 18 s on 16 vCPUs (AMD EPYC).", "Our DFT code, r²SCAN single point with band energies (11 atoms, 150 k-points, bands at 4 k-points): 4 s on 4 vCPUs (AMD EPYC).", "Our DFT code, r²SCAN DFPT Γ-point phonons, permittivity and Born charges with their ground state (11 atoms, 75 k-points, 75-point k-mesh for the density and further k-points of its own for the field's response): 20 s on 16 vCPUs (AMD EPYC).", "pydefect, finite-size charge corrections, 173 runs: 2 to 4 s each on 4 vCPUs, summing to 7.3 min.", "Our DFT code, r²SCAN DFPT permittivity and Born charges with their ground state (11 atoms, 75 k-points, 75-point k-mesh for the density and further k-points of its own for the field's response): 7 s on 16 vCPUs (AMD EPYC).", "Our DFT code, RPA@r²SCAN dielectric matrix at one q-point with its ground state (11 atoms, 3 k-points, 1,287 empty bands, 150 eV screening cutoff): 9 s on 16 vCPUs (AMD EPYC).", "Our DFT code, DD-RSH-CAM single point (11 atoms, 36 k-points): 20 s on 16 vCPUs (AMD EPYC).", "Our DFT code, DD-RSH-CAM's screened stand-in single point with band energies (11 atoms, 36 k-points, bands at 2 k-points): 28 s on 16 vCPUs (AMD EPYC).", "Its runs, timed or not, include those on the perfect crystal, and any on an element, but not those behind its hull of competing phases."]}}